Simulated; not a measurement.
{"formula": "Zr3Cu4Si6", "space_group": "I4/mmm", "property": "Seebeck coefficient against doping and temperature", "of": {"carriers": "electrons"}, "method": {"name": "Boltzmann equation at a constant relaxation time, on r²SCAN's bands with spin–orbit coupling", "program": "The DFT code and BoltzTraP2 26.3.1", "known_error": "In our tests on six undoped semimetals at 300 K, it had the wrong sign in four, and missed the measured coefficients by 9 to 177 μV/K. In later tests with the DFT code on ScAs and WSi₂, whose bands overlap by over 1 eV, it had the right signs, and missed their small coefficients by up to 7 μV/K. Our only test on a doped crystal whose bands overlap by over 0.1 eV in r²SCAN was Cu₃SbSe₄, which is really a semiconductor, and there it missed measured coefficients by up to 340 μV/K."}, "notes": ["Each mass is that of one parabolic band with as many electrons and the same conductivity or Seebeck coefficient. Those are of the electrons alone, and count the undoped crystal's own among them.", "The values without an axis are for grains of all orientations side by side.", "While one sign of carrier conducts, the coefficient depends on how the relaxation time changes with energy, and not on its length. The second set of values has scattering in proportion to the density of states, which in doped crystals missed measurements by more, nearly always falling short, and sometimes had the wrong sign. Among undoped semimetals it had the measured sign in CoSi, NbP, NbAs, TaAs and ScAs, but on r²SCAN's bands not in Fe₂VAl.", "Doping only moves the Fermi level in the static crystal's bands, which is crude at 10²¹ per cm³. Phonon drag and polarons are left out, and whether the crystal can be so doped or so heated isn't calculated."], "caution": "Some of these results are doubtful; see the notes after them.", "values": {"seebeck_coefficient_microvolt_per_K": null}, "structure": {"cell": {"a": 3.713, "c": 28.19}, "sites": [["Zr", "2a", 0, 0, 0], ["Zr", "4e", 0, 0, 0.3256], ["Cu", "8g", 0, 0.5, 0.0899], ["Si", "4d", 0, 0.5, 0.25], ["Si", "4e", 0, 0, 0.1446], ["Si", "4e", 0, 0, 0.4591]], "relaxed_in": "r²SCAN", "starting_structure": "a measured one from the Crystallography Open Database"}, "ground_state": {"method": "r²SCAN", "program": "dft", "energy_above_hull_meV_per_atom": 0, "magnetic_order": "none"}, "notes_on_the_results": {"notes": ["The interpolation misses further points by about 14 meV, which is more than our check allows. So the figures are only a guide, and aren't counted as this crystal's values.", "The undoped crystal's own electrons and holes change the coefficient by 10 μV/K or more up to 10²⁰ per cm³ at 300 K, up to 10²⁰ at 600 K and up to 10²¹ at 900 K, and the second set's often at heavier doping and lower temperature too. Those values hang on the overlap, and on giving electrons and holes the same relaxation time.", "The bands have an overlap of 2.82 eV, against an overlap of 2.80 eV without spin–orbit coupling. A narrow gap or an overlap can change much with the method, and these results with it.", "Within 0.3 eV of their bottom, the conduction bands have minima at the zone-boundary point k = (0.5, 0.5, 0.5) (one valley). Here k is in the reciprocal axes of the conventional cell. Valleys with a barrier of under 15 meV between them count as one.", "BoltzTraP2 interpolated the bands from 670 k-points that symmetry leaves distinct, and misses further points in and around the overlap by about 14 meV.", "If the real crystal has a gap, even HSE06 may leave it too narrow or closed, since the structure was relaxed without one, which can move the bonds that set it.", "The undoped values hang on the overlap, and the coefficient above all on the assumption that electrons and holes have the same relaxation time.", "The highest power factor is sought among the dopings of 10¹⁷ to 10²¹ per cm³ that give the coefficient the carriers' own sign, and leave the Fermi level within 0.5 eV of the overlap. At 300, 600 and 900 K its coefficient is under 100 μV/K in size, so the carriers' own conduction of heat would leave a poor thermoelectric."]}, "run_times": {"this_property": ["r²SCAN+SOC single point with band energies, 4 runs (13 atoms, 256 k-points): from 24 s (bands at 30 k-points) to 63 s (bands at 262 k-points) on 16 vCPUs (AMD EPYC), summing to 3.1 min.", "BoltzTraP2, band interpolation and Boltzmann transport (13 atoms, 22 bands, 670 irreducible k-points): 17 s on 4 vCPUs (Intel Xeon).", "BoltzTraP2, band interpolation and search for valleys (13 atoms, 22 bands, 670 irreducible k-points): 11 s on 4 vCPUs (Intel Xeon).", "Together these used 52 vCPU-minutes."]}}